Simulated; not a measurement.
{"formula": "CoPt2", "space_group": "Cmcm", "property": "magnetocrystalline anisotropy and orbital moments", "method": {"name": "r²SCAN with spin–orbit coupling, in the projected form, by second variation, summed by tetrahedra", "program": "dft", "known_error": "On 20 ferromagnetic metals in our tests, given their measured structures and orders, it had the measured easy direction for 16 and the anisotropy constant within a factor of two for 10, but another order can reverse its sign. r²SCAN has no unique form for spins that can tilt. On 60 random magnets with small cells, in the DFT code but with smearing, older PAW data and coarser k-meshes, the spin–orbit part in its multicollinear form, which we trust less, differed from the projected form's by a median of 21%, and had the other sign for 6. In the projected form, second variation came within 10% of self-consistent runs for 56 of the 58 of those that had both."}, "notes": ["The anisotropy field is 2K/M, the magnetic hardness is √(K/μ₀M²), and the bound on the energy product is for a coercivity as large as that field.", "With so heavy an element, second variation can be a third off a self-consistent result.", "The anisotropy is for 0 K, and includes the dipolar energy. We haven't tested the orbital moments against measurements.", "An element's sites are numbered as they come in the structure.", "The remaining notes are on the crystal's structure and ground state.", "r²SCAN puts the magnetic metals Cr, Fe and Co too low in energy beside many of their compounds, so one that has been made can seem unstable, most of all where that element is among its competing phases.", "r²SCAN can give a metal moments that are too large, or that the real one lacks, and can choose the wrong order."], "caution": "The crystal's structure or ground state is in some doubt; see the notes after the results.", "structure": {"cell": {"a": 2.728, "b": 14.012, "c": 4.453}, "sites": [["Co", "4c", 0, 0.2202, 0.25], ["Pt", "4c", 0, 0.5588, 0.25], ["Pt", "4c", 0, 0.8763, 0.25]], "relaxed_in": "r²SCAN", "starting_structure": "a calculated one from the Alexandria database"}, "values": {"anisotropy_constant_MJ_per_m3": 5.81, "anisotropy_energy_meV_per_magnetic_atom": 1.5, "easy_axis": "c", "hard_axis": "a", "direction_is_clear_of_the_k_point_error": true, "anisotropy_field_T": 18, "magnetic_hardness_parameter": 3.4, "bound_on_the_energy_product_kJ_per_m3": 126, "spin_magnetisation_T": 0.8, "orbital_moments_μB": {"spins along c": {"Co": 0.035, "Pt1": 0.082, "Pt2": 0.102}, "spins along b": {"Co": 0.073, "Pt1": 0.08, "Pt2": 0.079}}}, "ground_state": {"method": "r²SCAN", "program": "dft", "energy_above_hull_meV_per_atom": 114, "magnetic_order": "ferromagnetic"}, "notes_on_the_results": {"notes": ["Spin–orbit coupling is added to the collinear state by second variation. In r²SCAN the spin moments within atomic spheres are Co 2.24, Pt1 0.37, Pt2 0.41 μB. The magnetic atoms are taken to be those of Co.", "The easiest direction is c. Spins along b cost 1.54 meV per magnetic atom more, and along a, the hardest, 2.38. The barrier between the first two is K = 5.81 MJ/m³, to within about 0.37 from the k-points and how they are summed.", "In meV per magnetic atom, the energy along b less that along c is made of +1.31 from spin–orbit coupling in second variation with smearing, +0.19 from removing the smearing and +0.04 from the dipolar fields between the atoms (without a sample's shape). Half the change in each element's spin–orbit energy is Co +0.01, Pt +1.12. That splits what two elements cause together equally between them, and would add up to the first part if second order were exact.", "Orbital moments are means over a site's atoms, projected on orthogonalised (Löwdin) atomic orbitals, in second variation, and positive where parallel to the atom's spin.", "The dipolar part is summed over the spin density of the run without spin–orbit coupling. It leaves out each atom's field on itself, taking an atom to be all the points that lie nearest to it.", "In its projected form, r²SCAN sees the spin density only along the direction that is being tested, so a tilt of the spins away from that direction has no exchange field.", "The finest k-mesh has 18,225 points. The directions' energies are summed on it by tetrahedra, which have no smearing but converge more slowly with the k-mesh. The density, the spin and orbital moments and the elements' shares have a Gaussian smearing of 0.1 eV. The PAW data and the cutoff, of 627 eV, are the defaults of the DFT code.", "The remaining notes are on the crystal's structure and ground state.", "The crystal lies 114 meV per atom above another structure of this formula, one from Alexandria in space group I4/mmm."]}, "run_times": {"this_property": ["r²SCAN single point (6 atoms, 675 k-points, spin-polarised): 59 s on 4 vCPUs (Intel Xeon).", "NumPy and SciPy, dipolar sum over the spin density: 4 s on 4 vCPUs (Intel Xeon).", "r²SCAN single point with force-theorem magnetic anisotropy, continued from the converged state, 2 runs (6 atoms, 675 k-points, spin-polarised): 8.8 min (5,400-point k-mesh for the non-self-consistent bands) and 22 min (18,225-point k-mesh for the non-self-consistent bands) on 4 vCPUs (Intel Xeon).", "Together these used 2.2 vCPU-hours."]}}